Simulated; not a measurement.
{"formula": "CaPt4In6", "space_group": "I-42m", "property": "Bader charges", "method": {"name": "r²SCAN, with Bader's analysis of the density", "program": "our DFT code", "known_error": "In our tests on over 100 crystals, our DFT code's and VASP's mean charges of an element differed by 0.01 e in the median, and by about 0.3 e at most, in perchlorates, where our DFT code's match a calculation with all the electrons."}, "notes": ["Sites are numbered by element in the order of the structure's list, and are given only where an element's atoms differ by 0.05 e or more.", "A Bader charge is not an oxidation state: in a salt it's usually smaller, and in an alloy it also counts how the atoms share the space.", "Our own script averages the atoms' charges, and gives any maximum of the density on a bond between two like atoms of a non-metal or metalloid to those atoms.", "Electrons between the atoms, as in an electride, count as an atom's unless the density has a maximum there.", "The values leave out spin–orbit coupling."], "values": {"mean_charges_e": {"Ca": 1.44, "Pt": -1.21, "In": 0.57}, "charges_of_unlike_sites_e": {"In1": 0.64, "In2": 0.53}, "mean_basin_volumes_Å3": {"Ca": 14.9, "Pt": 24.9, "In": 21.6}}, "structure": {"cell": {"a": 7.002, "c": 9.967}, "sites": [["Ca", "2a", 0, 0, 0], ["Pt", "8i", 0.1795, 0.1795, 0.4251], ["In", "4c", 0, 0.5, 0], ["In", "8i", 0.1704, 0.1704, 0.7068]], "relaxed_in": "r²SCAN", "starting_structure": "a calculated one from the Alexandria database"}, "ground_state": {"method": "r²SCAN", "program": "our DFT code", "energy_above_hull_meV_per_atom": 25, "magnetic_order": "none"}, "run_times": {"this_property": ["Our DFT code, r²SCAN single point with Bader charges (11 atoms, 7×7×7 k-mesh): 39 s on 4 vCPUs (AMD EPYC)."]}}